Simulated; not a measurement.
{"material": "amorphous Ta₉₃Al₇ oxide", "family": "amorphous high-κ oxides", "design": {"base": "Ta", "second": "Al", "second_percent": 7, "third": null, "third_percent": 0, "fourth": null, "fourth_percent": 0, "nitrogen": 0}, "nominal_atomic_percent": {"Al": 2.04, "O": 70.85, "Ta": 27.11}, "method": "One cell of this glass, which learned potentials quenched from the melt and DFT then relaxed. One cell's values scatter about the glass's. Springs kept the hot anions from pairing. So fast a quench leaves more disorder than a real glass has, and the composition may really crystallise or unmix. VASP then calculated the cells in r²SCAN+rVV10 at one k-point, without spin. A cell counts as relaxed if no force is over 0.15 eV/Å. A learned potential proposes how the ions follow a strain or a field, and directions in which it slides are pinned. That can leave one cell's modulus a fifth too high. The moduli are Voigt's averages, an upper bound. Neighbours are counted within 1.32 times the cation's usual distance to its three nearest anions, and their means are over the cations. The mean bond length averages each kind of bond's median. The formation energy is from the elements' crystals and molecules, whose runs had their own cutoff and k-meshes, with no correction. The electrons' responses are plain r²SCAN's. The spectrum is of independent electrons on a finer mesh, with the empty bands raised by HSE06's shift. Tauc's line is fitted where α is 30,000 to 200,000 per cm, and no gap is given where it ends well below the cells' lowest transitions. The index is at 633 nm, from ε∞ in a finite field, with that spectrum's dispersion.", "check_against_measurements": {"summary": "Against measurements on dense films and bulk glasses of oxides and oxynitrides, this method's mean error, and its root-mean-square error in a change, were: density 1% low and 5% (45 cases); Young's modulus 18% low and 21% (29 cases); index 1% high and 3% (34 cases); dielectric constant κ 3% low and 37% (76 cases); Tauc gap 13% low and 23% (31 cases, and 1 with no value). Over amorphous materials of all sorts, they were 1% high and 2% for 50 bond lengths, and 1% high and 13% for 53 coordination numbers. No formation energy or thermal conductivity was compared.", "properties": {"density": {"bar": "met", "least_change_taken_as_resolved": "12%"}, "Young's modulus": {"bar": "missed, with an error in a change of 21% (23% among films), against a bar of 11% and 64% for predicting no change", "least_change_taken_as_resolved": "26%"}, "refractive index": {"bar": "missed, with an error in a change of 4.1% among films, against a bar of 3.5% and 19% for predicting no change", "least_change_taken_as_resolved": "7%"}, "dielectric constant κ": {"bar": "missed, with an error in a change of 37% (45% among films), against a bar of 15% and 90% for predicting no change", "least_change_taken_as_resolved": "57%"}, "Tauc gap": {"bar": "missed, with an error in a change of 23%, against a bar of 9% and 39% for predicting no change", "least_change_taken_as_resolved": "26%"}, "mean bond length": {"bar": "missed, with an error in a change of 2.7% among films, against a bar of 2% and 22% for predicting no change", "least_change_taken_as_resolved": "4%"}, "mean coordination number": {"bar": "missed, with an error in a change of 13% (15% among films), against a bar of 10% and 69% for predicting no change", "least_change_taken_as_resolved": "17%"}}}, "atoms_in_the_cell": {"Al": 2, "O": 73, "Ta": 28}, "density_g_per_cm3": 7.378, "youngs_modulus_gpa": 105.059, "mean_coordination": 5.433, "mean_bond_length_angstrom": 1.946, "formation_energy_ev_per_atom": -3.036, "static_dielectric_constant": 17.773, "refractive_index": 2.095, "tauc_gap_ev": 4.652, "bulk_modulus_gpa": 86.251, "shear_modulus_gpa": 40.501, "electronic_dielectric_constant": 4.208, "hse06_gap_between_levels_at_gamma_ev": 4.524, "failures": [], "structure_from_the_learned_potential": {"cubic_cell_side_angstrom": 11.269, "positions_angstrom": {"Al": [[10.651, 6.306, 11.122], [8.685, 2.588, 0.311]], "O": [[6.973, 3.247, 3.095], [11.101, 4.032, 8.469], [9.183, 6.057, 10.233], [9.754, 4.114, 5.636], [6.515, 0.353, 7.725], [9.859, 6.295, 7.616], [2.736, 2.849, 7.526], [7.092, 7.393, 8.259], [2.707, 8.882, 8.026], [4.311, 2.123, 11.113], [5.562, 5.468, 3.404], [0.968, 1.472, 9.219], [8.432, 4.176, 1.026], [1.734, 2.189, 4.577], [2.434, 5.553, 0.591], [3.245, 7.787, 10.169], [3.175, 5.978, 5.467], [5.105, 4.644, 7.264], [2.823, 6.728, 3.246], [0.676, 6.285, 9.775], [3.287, 11.126, 8.992], [1.33, 2.84, 0.505], [1.302, 11.064, 6.969], [5.285, 10.971, 10.271], [10.068, 2.214, 10.484], [1.095, 4.679, 6.128], [0.618, 7.769, 3.37], [10.045, 0.401, 8.168], [7.754, 5.079, 6.876], [2.434, 5.532, 8.19], [5.65, 2.494, 8.778], [7.713, 9.422, 1.194], [3.333, 0.766, 2.531], [0.052, 0.13, 4.236], [6.255, 10.103, 5.562], [5.588, 8.438, 10.547], [4.47, 9.804, 1.114], [10.558, 7.815, 0.753], [1.865, 9.296, 5.1], [10.609, 6.406, 4.851], [1.051, 7.137, 6.528], [10.132, 9.996, 2.489], [5.879, 0.807, 1.533], [4.211, 4.904, 9.973], [7.118, 2.297, 10.757], [3.11, 3.525, 2.517], [3.913, 0.656, 6.492], [8.228, 0.535, 3.988], [2.249, 0.185, 0.146], [6.939, 4.656, 9.314], [8.469, 2.71, 8.153], [5.305, 9.16, 7.935], [10.641, 9.144, 5.696], [5.35, 7.523, 5.641], [10.336, 2.538, 3.693], [9.003, 8.803, 10.166], [8.275, 5.59, 3.575], [8.02, 7.507, 5.643], [6.563, 2.345, 6.11], [0.948, 4.704, 3.563], [11.184, 2.156, 6.697], [8.173, 11.179, 9.851], [5.325, 1.218, 4.14], [8.249, 9.533, 7.392], [8.564, 1.433, 1.662], [6.849, 6.741, 1.221], [4.033, 3.401, 5.183], [10.725, 10.677, 10.977], [11.164, 1.09, 1.623], [11.136, 5.102, 1.007], [5.742, 4.271, 0.937], [11.094, 9.097, 8.325], [5.292, 8.145, 2.844]], "Ta": [[6.737, 3.557, 7.492], [4.094, 0.325, 0.876], [8.96, 5.848, 5.277], [3.386, 2.252, 3.784], [2.722, 6.062, 10.054], [0.621, 1.056, 11.173], [5.669, 0.564, 6.006], [9.416, 9.953, 8.713], [4.215, 9.359, 9.326], [4.573, 6.855, 4.006], [0.213, 9.462, 4.16], [8.167, 5.998, 8.694], [9.636, 9.381, 0.64], [1.349, 6.374, 4.507], [3.392, 4.422, 6.631], [0.069, 3.185, 5.181], [6.939, 1.452, 2.923], [1.44, 4.327, 1.607], [7.153, 5.026, 2.094], [6.713, 8.489, 6.577], [1.196, 9.083, 6.973], [6.082, 8.498, 1.075], [2.365, 0.977, 7.863], [5.394, 3.525, 10.577], [0.393, 5.676, 7.818], [6.614, 0.79, 9.54], [9.988, 0.78, 3.087], [10.252, 2.224, 8.48]]}}, "structure_relaxed_by_dft": {"cubic_cell_side_angstrom": 11.227, "positions_angstrom": {"Al": [[10.622, 6.284, 11.112], [8.66, 2.589, 0.317]], "O": [[6.884, 3.224, 3.028], [11.04, 4.039, 8.458], [9.165, 6.021, 10.222], [9.718, 4.067, 5.652], [6.517, 0.373, 7.685], [9.802, 6.295, 7.586], [2.769, 2.879, 7.556], [7.021, 7.375, 8.22], [2.716, 8.821, 8.014], [4.301, 2.125, 11.073], [5.548, 5.476, 3.402], [0.952, 1.481, 9.187], [8.434, 4.175, 1.034], [1.728, 2.14, 4.564], [2.451, 5.523, 0.588], [3.249, 7.808, 10.206], [3.157, 6.015, 5.467], [5.117, 4.649, 7.226], [2.774, 6.55, 3.182], [0.675, 6.286, 9.764], [3.265, 11.109, 8.948], [1.314, 2.841, 0.53], [1.299, 11.012, 6.933], [5.274, 10.945, 10.218], [10.035, 2.201, 10.455], [1.111, 4.661, 6.131], [0.615, 7.704, 3.355], [10.004, 0.386, 8.113], [7.738, 5.072, 6.883], [2.419, 5.549, 8.165], [5.634, 2.489, 8.736], [7.668, 9.432, 1.196], [3.309, 0.744, 2.501], [0.037, 0.12, 4.265], [6.242, 10.073, 5.502], [5.635, 8.395, 10.452], [4.376, 9.73, 0.992], [10.525, 7.798, 0.763], [1.909, 9.256, 5.064], [10.586, 6.352, 4.852], [1.049, 7.105, 6.505], [10.099, 9.946, 2.487], [5.852, 0.721, 1.516], [4.199, 4.914, 9.903], [7.101, 2.309, 10.721], [3.123, 3.5, 2.521], [3.891, 0.679, 6.453], [8.167, 0.513, 3.989], [2.21, 0.185, 0.115], [6.91, 4.638, 9.301], [8.44, 2.681, 8.132], [5.289, 9.191, 7.891], [10.627, 9.075, 5.658], [5.301, 7.517, 5.606], [10.267, 2.51, 3.685], [8.945, 8.724, 10.113], [8.253, 5.527, 3.597], [7.977, 7.473, 5.611], [6.558, 2.352, 6.042], [0.918, 4.608, 3.608], [0.006, 2.147, 6.695], [8.16, 11.113, 9.829], [5.289, 1.211, 4.11], [8.227, 9.502, 7.339], [8.531, 1.415, 1.654], [6.842, 6.744, 1.245], [3.995, 3.408, 5.172], [10.664, 10.642, 10.914], [11.132, 1.051, 1.648], [11.112, 5.101, 1.055], [5.719, 4.314, 0.914], [11.069, 9.03, 8.289], [5.194, 8.147, 2.795]], "Ta": [[6.722, 3.53, 7.459], [4.045, 0.325, 0.823], [8.926, 5.821, 5.304], [3.393, 2.208, 3.784], [2.715, 6.083, 10.032], [0.586, 1.085, 11.139], [5.661, 0.57, 5.977], [9.393, 9.899, 8.672], [4.214, 9.341, 9.314], [4.517, 6.84, 3.967], [0.243, 9.415, 4.121], [8.122, 6.005, 8.693], [9.579, 9.35, 0.616], [1.336, 6.32, 4.522], [3.385, 4.439, 6.628], [0.079, 3.175, 5.135], [6.899, 1.418, 2.886], [1.462, 4.322, 1.647], [7.137, 5.01, 2.097], [6.666, 8.471, 6.547], [1.219, 9.052, 6.939], [6.05, 8.481, 1.043], [2.346, 1.002, 7.818], [5.379, 3.551, 10.517], [0.39, 5.683, 7.813], [6.618, 0.801, 9.509], [9.933, 0.735, 3.097], [10.25, 2.215, 8.426]]}}, "run_times": ["melt and quench on the learned potential PET-MAD-S 1.6 (with VASP's single points, to correct its pressure), 6 runs (103 atoms): 6,768 to 9,051 s each on 4 vCPUs (AMD EPYC).", "r²SCAN+rVV10 relaxation in VASP, 6 runs (103 atoms): 595 to 1,066 s each on 16 vCPUs (AMD EPYC, Intel Xeon).", "r²SCAN response to a field in VASP, 4 runs (103 atoms): 1,440 to 2,618 s each on 16 vCPUs (AMD EPYC, Intel Xeon).", "r²SCAN+rVV10 force constants in VASP, 4 runs (103 atoms): 413 to 723 s each on 16 vCPUs (AMD EPYC, Intel Xeon).", "r²SCAN+rVV10 elastic constants in VASP, 6 runs (103 atoms): 792 to 1,484 s each on 16 vCPUs (AMD EPYC, Intel Xeon).", "HSE06 levels in VASP, 4 runs (103 atoms): 305 to 425 s each on 16 vCPUs (AMD EPYC, Intel Xeon).", "r²SCAN optical spectrum in VASP, 4 runs (103 atoms): 471 to 1,078 s each on 16 vCPUs (AMD EPYC, Intel Xeon)."]}